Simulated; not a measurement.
{"formula": "GdScS2I2", "space_group": "Pmm2", "property": "refractive index and optical absorption", "method": {"name": "r²SCAN+rVV10 by independent particles, moved to HSE06's gap, without excitons, local fields, phonons or spin–orbit coupling", "program": "dft", "known_error": "We have no test on magnets, and in our tests on 54 other crystals with direct gaps over 1.2 eV, it missed the refractive index measured below the gap by 3% on average."}, "notes": ["In a magnet one shift for all transitions is crude, and those within an ion's own shell, which colour many such crystals, are missing. Local fields would lower the index and the absorption most for light polarised perpendicular to its layers. In our tests on four layered semiconductors, that index less the one within the layers was 0.2 to 0.6 too high, so a large birefringence may be half the real one, and a small one many times too small or of the wrong sign. If p, d or f levels of I form a band edge, spin–orbit coupling mixes them, which can brighten a weak or forbidden transition, though not one that parity forbids, and can shrink the spread between polarisations. r²SCAN+rVV10 misplaces the f levels of Gd, so the transitions from or to them are unreliable.", "Spin–orbit coupling, which is left out, narrows the band gap by an estimated 0.16 eV, and may move the onsets by as much.", "The onsets share the error of HSE06's gap. In our tests on 150 semiconductors to which it gave 1 to 4 eV, HSE06 missed the measured gap by 0.3 eV on average, and was up to about 1 eV too narrow in ionic ones.", "The remaining notes are on the crystal's structure and ground state.", "The gap in r²SCAN+rVV10 is typically 20 to 30% too narrow, by our tests.", "With spin–orbit coupling a gap in r²SCAN+rVV10 is usually too narrow, so it needn't be nearer the real one than the gap without.", "r²SCAN+rVV10 can choose the wrong magnetic order, or give one to a crystal that really has none."], "structure": {"cell": {"a": 4.057, "b": 5.223, "c": 9.136}, "sites": [["Gd", "1a", 0, 0, 0], ["Sc", "1d", 0.5, 0.5, 0.2399], ["S", "1b", 0, 0.5, 0.0628], ["S", "1c", 0.5, 0, 0.2033], ["I", "1b", 0, 0.5, 0.4666], ["I", "1c", 0.5, 0, 0.7514]], "relaxed_in": "r²SCAN+rVV10", "starting_structure": "a calculated one from the Open Quantum Materials Database"}, "values": {"refractive_index_at_long_wavelengths": 2.27, "electronic_permittivity": 5.15, "refractive_index_at_589_nm": 2.42, "refractive_index_at_589_nm_by_polarisation": {"along a": 2.5, "along b": 2.41, "along c": 2.35}, "birefringence_at_long_wavelengths": 0.114, "birefringence_at_589_nm": 0.156, "abbe_number": 10, "onset_of_direct_absorption_at_1_per_μm_eV": 3.15, "onset_above_band_gap_eV": 0.24, "onset_of_direct_absorption_at_10_per_μm_eV": 3.49, "direct_absorption_at_589_nm_per_μm": 0, "efficiency_of_an_ideal_solar_cell_0.5_μm_thick_by_direct_absorption_percent": 3.0}, "ground_state": {"method": "r²SCAN+rVV10", "program": "dft", "energy_above_hull_meV_per_atom": 36, "magnetic_order": "antiferromagnetic"}, "notes_on_the_results": {"notes": ["Every transition is moved up by 0.68 eV, which makes the least direct gap 3.00 eV, as in HSE06. The band gap in HSE06 is 2.91 eV, and without phonons nothing is absorbed between the two.", "The transition across r²SCAN+rVV10's least direct gap is forbidden or nearly so: its Kane energy 2|p|²/m is under 0.01 eV. The first transition at that point whose mean Kane energy is 1 eV or more lies 0.76 eV higher.", "Some polarisation reaches 1 per μm at 3.09 eV, and at 3.37 eV all of them do, a spread of 0.27 eV. By axis, it is first reached at 3.22 eV along a, 3.09 eV along b and 3.37 eV along c.", "Up to 10 eV, the mean ε₂, smoothed by 0.1 eV, has peaks of 6.8 at 4.0 eV, 5.7 at 5.3 eV and 6.1 at 8.0 eV.", "Sunlight (AM1.5G) offers 2.4 mA/cm² above the band gap of 2.91 eV, of which a film 500 nm thick on a mirror, with no reflection at its front, absorbs 1.3 by direct transitions. With only the radiative loss of a perfect absorber with that gap, a film's efficiency would be 3.0%."]}, "run_times": {"this_property": ["HSE06 single point with band energies (12 atoms, 24 k-points, bands at 4 k-points, spin-polarised): 2.1 min on 16 vCPUs (Intel Xeon).", "r²SCAN+rVV10 single point with independent-particle optics (12 atoms, 96 k-points, 48-point k-mesh for the optics, 177 bands, k·p interpolation between the k-points, spin-polarised): 2.2 min on 16 vCPUs (Intel Xeon).", "r²SCAN+rVV10 single point with independent-particle optics (12 atoms, 96 k-points, 1 k-point for the optics, 58 empty bands, spin-polarised): 96 s on 16 vCPUs (Intel Xeon).", "Together these used 94 vCPU-minutes."]}}